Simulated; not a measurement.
{"formula": "Li2Ba2SbP", "space_group": "P-6m2", "property": "electric field gradients and quadrupole couplings", "method": {"name": "r²SCAN+rVV10", "program": "dft", "known_error": "In our tests on 74 crystals, 83 quadrupole couplings of various elements lay typically 10% from the measured ones, and within 25% four times in five, though small ones can be far off."}, "notes": ["The gradients are for atoms at rest. Vzz is the tensor's principal value of largest size. A coupling is the size of eQVzz/h, for the isotope's tabulated quadrupole moment Q (Stone, IAEA, INDC(NDS)-0833, 2021). A site's number counts its element's sites in the structure's order.", "Spin–orbit coupling is left out, which can move the gradients at and beside Sb. In our tests it moved some heavy elements' by next to nothing, and Bi's in Bi₂Se₃ by over half.", "The remaining notes are on the crystal's structure and ground state.", "Without spin–orbit coupling, a narrow gap in r²SCAN+rVV10 of a compound of Sb, Te, Hg or Tl can be too wide as well as too narrow.", "With spin–orbit coupling a gap in r²SCAN+rVV10 is usually too narrow, so it needn't be nearer the real one than the gap without."], "structure": {"cell": {"a": 4.709, "c": 8.895}, "sites": [["Li", "1a", 0, 0, 0], ["Li", "1d", "1/3", "2/3", 0.5], ["Ba", "2i", "2/3", "1/3", 0.2367], ["Sb", "1b", 0, 0, 0.5], ["P", "1c", "1/3", "2/3", 0]], "relaxed_in": "r²SCAN+rVV10", "starting_structure": "a calculated one from the Open Quantum Materials Database"}, "values": {"sites": {"Li1": {"Vzz_1e21_V_per_m2": 0.32, "asymmetry": 0.0, "isotope": "7Li", "quadrupole_coupling_size_MHz": 0.311, "highest_NQR_line_MHz": 0.155}, "Li2": {"Vzz_1e21_V_per_m2": 0.31, "asymmetry": 0.0, "isotope": "7Li", "quadrupole_coupling_size_MHz": 0.299, "highest_NQR_line_MHz": 0.15}, "Ba": {"Vzz_1e21_V_per_m2": -2.44, "asymmetry": 0.0, "isotope": "137Ba", "quadrupole_coupling_size_MHz": 13.9, "highest_NQR_line_MHz": 6.96}, "Sb": {"Vzz_1e21_V_per_m2": 5.33, "asymmetry": 0.0, "Vzz_axis": "along c", "isotope": "121Sb", "quadrupole_coupling_size_MHz": 69.9, "highest_NQR_line_MHz": 21.0}, "P": {"Vzz_1e21_V_per_m2": -0.62, "asymmetry": 0.0}}}, "ground_state": {"method": "r²SCAN+rVV10", "program": "dft", "energy_above_hull_meV_per_atom": 27, "magnetic_order": "none"}, "notes_on_the_results": {"notes": ["By Löwdin's projections, Sb's p orbital along the axis of Vzz holds 1.40 electrons, and the two across it 1.45 each on average. These counts move charge from anions to cations, so they compare only between sites with like neighbours, and to about 0.03 electron. In our tests an imbalance of under 0.2 electron followed the gradient poorly."]}, "run_times": {"this_property": ["r²SCAN+rVV10 single point with electric field gradients (6 atoms, 320 k-points): 18 s on 4 vCPUs (Intel Xeon).", "r²SCAN+rVV10 single point (6 atoms, 320 k-points): 14 s on 4 vCPUs (Intel Xeon).", "Together these used 2.1 vCPU-minutes."]}}